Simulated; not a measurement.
{"material": "amorphous C₅₃H₄₇ at 1.947 g/cm³", "family": "covalent amorphous films", "design": {"base": "C", "second": "H", "second_percent": 47, "third": null, "third_percent": 0, "fourth": null, "fourth_percent": 0, "packing": 84}, "nominal_atomic_percent": {"C": 53.0, "H": 47.0}, "method": "One cell of this glass, which learned potentials quenched from the melt and DFT then relaxed. One cell's values scatter about the glass's. Springs hindered gas molecules from forming while it was hot, and where there is Si they also hinder any O from bonding to C or H. The density is an input. So fast a quench leaves far more dangling bonds than a real film has, and the composition may really crystallise or unmix. VASP then calculated the cells in r²SCAN+rVV10 at one k-point, without spin. A cell counts as relaxed if no force is over 0.15 eV/Å. A learned potential proposes how the ions follow a strain or a field, and directions in which it slides are pinned. That can leave one cell's modulus a fifth too high. The moduli are Voigt's averages, an upper bound. Neighbours are counted within 0.4 Å of the sum of their covalent radii but not across four-membered rings, and their means are over the atoms other than hydrogen. The mean bond length averages each kind of bond's median, and leaves out bonds to hydrogen. The formation energy is from the elements' crystals and molecules, whose runs had their own cutoff and k-meshes, with no correction. The electrons' responses are plain r²SCAN's. The spectrum is of independent electrons on a finer mesh, with the empty bands raised by HSE06's shift. The index is at 633 nm, from ε∞ in a finite field, with that spectrum's dispersion. A defect's absorption can pull a cell's index below √ε∞.", "check_against_measurements": {"summary": "Against measurements on deposited films, at their measured densities, this method's mean error, and its root-mean-square error in a change, were: Young's modulus 15% high and 31% (9 cases, and 4 with no value); index 31% high and 76% (10 cases, and 7 with no value); dielectric constant κ 4% low and 23% (13 cases, and 1 with no value). Over amorphous materials of all sorts, they were 1% high and 2% for 50 bond lengths, and 1% high and 13% for 53 coordination numbers. The index did no better than predicting no change. No formation energy or thermal conductivity was compared.", "properties": {"Young's modulus": {"bar": "missed, with an error in a change of 31%, against a bar of 22% and 143% for predicting no change", "least_change_taken_as_resolved": "37%"}, "dielectric constant κ": {"bar": "missed, with an error in a change of 23%, against a bar of 15% and 40% for predicting no change", "least_change_taken_as_resolved": "27%"}, "mean bond length": {"bar": "missed, with an error in a change of 2.7% among films, against a bar of 2% and 22% for predicting no change", "least_change_taken_as_resolved": "4%"}, "mean coordination number": {"bar": "missed, with an error in a change of 13% (15% among films), against a bar of 10% and 69% for predicting no change", "least_change_taken_as_resolved": "17%"}}, "failed": {"refractive index": "an error in a change of 76%, against a bar of 3.5% and 18% for predicting no change"}}, "atoms_in_the_cell": {"C": 79, "H": 70}, "density_g_per_cm3": 1.947, "youngs_modulus_gpa": 140.998, "mean_coordination": 3.595, "mean_bond_length_angstrom": 1.489, "formation_energy_ev_per_atom": 0.138, "pressure_gpa": 13.866, "bulk_modulus_gpa": 129.076, "shear_modulus_gpa": 53.492, "hse06_gap_between_levels_at_gamma_ev": 0.377, "failures": ["It gave no response to a field. Its gap in r²SCAN is under 0.25 eV, which is too narrow for a finite field."], "structure_from_the_learned_potential": {"cubic_cell_side_angstrom": 9.544, "positions_angstrom": {"C": [[6.005, 4.034, 0.072], [4.695, 6.191, 4.348], [1.727, 7.317, 7.362], [5.444, 7.743, 0.249], [0.459, 8.022, 6.744], [2.48, 2.591, 0.18], [8.968, 0.214, 1.73], [3.031, 8.125, 7.351], [2.916, 5.549, 5.939], [9.409, 8.962, 8.965], [5.361, 6.357, 0.545], [3.923, 2.416, 0.002], [1.457, 8.409, 1.384], [1.332, 7.291, 8.78], [7.992, 0.137, 5.611], [7.726, 8.961, 1.962], [8.875, 8.884, 4.81], [0.571, 6.044, 1.327], [4.341, 0.69, 7.674], [0.437, 6.333, 9.352], [4.717, 4.288, 7.084], [2.969, 0.022, 7.762], [0.5, 4.019, 0.219], [8.376, 0.377, 6.9], [5.168, 5.594, 7.622], [5.799, 8.265, 8.603], [0.315, 1.639, 0.011], [1.943, 5.907, 6.881], [5.549, 0.165, 8.458], [0.697, 9.132, 2.18], [2.459, 1.711, 3.564], [2.558, 7.444, 1.699], [4.028, 4.586, 1.496], [6.406, 3.162, 8.441], [1.93, 3.811, 0.455], [5.501, 7.089, 5.35], [5.177, 3.142, 7.629], [2.739, 4.997, 0.806], [2.005, 6.003, 1.699], [4.152, 2.16, 8.007], [9.438, 4.722, 1.441], [0.398, 8.226, 5.278], [6.885, 4.059, 1.344], [5.857, 5.433, 9.024], [7.189, 5.54, 6.233], [3.383, 7.689, 2.925], [4.653, 6.764, 2.912], [0.49, 4.346, 4.456], [0.717, 2.31, 5.879], [8.946, 0.541, 0.233], [1.172, 4.805, 7.462], [7.941, 3.379, 4.545], [1.16, 3.282, 4.872], [1.289, 8.557, 9.459], [6.744, 1.003, 3.65], [7.982, 5.071, 1.454], [6.584, 7.615, 7.508], [7.901, 5.769, 4.91], [3.653, 4.267, 6.111], [2.672, 7.495, 4.301], [3.831, 1.33, 3.112], [6.753, 9.397, 2.744], [9.307, 2.845, 9.499], [2.31, 0.138, 9.151], [1.697, 1.458, 9.491], [0.004, 9.273, 7.488], [6.513, 3.33, 4.182], [4.786, 5.873, 1.682], [0.294, 5.036, 8.647], [4.752, 3.469, 0.726], [2.483, 3.041, 4.287], [1.16, 7.308, 4.413], [3.507, 3.182, 5.336], [6.917, 0.837, 5.044], [3.353, 6.329, 4.901], [7.18, 2.661, 1.851], [8.634, 4.511, 4.656], [6.608, 2.274, 3.165], [6.046, 6.453, 6.661]], "H": [[3.23, 7.505, 0.843], [8.798, 4.926, 8.346], [1.857, 3.971, 7.66], [0.564, 1.33, 5.434], [6.439, 1.53, 5.723], [6.793, 4.533, 6.195], [6.175, 4.473, 2.057], [7.239, 3.595, 7.893], [5.546, 0.586, 9.462], [7.185, 5.949, 4.11], [4.24, 6.127, 7.806], [0.929, 9.235, 3.216], [6.401, 0.585, 7.939], [1.773, 1.803, 2.724], [6.216, 4.273, 3.753], [4.425, 2.219, 2.953], [8.981, 6.783, 9.305], [2.912, 8.414, 4.853], [2.389, 0.567, 7.017], [6.935, 1.896, 1.118], [8.257, 2.946, 9.373], [3.722, 8.71, 2.892], [8.632, 8.763, 3.78], [0.679, 7.246, 3.449], [7.526, 7.274, 7.945], [5.531, 7.387, 2.825], [9.217, 7.27, 6.935], [6.891, 5.728, 8.836], [4.366, 0.762, 3.871], [0.534, 4.417, 6.677], [3.84, 0.77, 2.184], [7.799, 5.866, 0.74], [2.056, 0.944, 4.224], [8.49, 2.464, 4.419], [9.34, 2.591, 6.377], [1.003, 5.019, 3.801], [6.378, 7.501, 4.85], [4.916, 7.977, 5.574], [8.88, 1.133, 2.296], [0.786, 0.483, 7.418], [3.666, 7.636, 8.08], [7.951, 1.208, 7.442], [5.82, 3.097, 4.982], [3.234, 2.462, 7.518], [3.762, 4.193, 2.473], [1.017, 6.35, 4.893], [2.634, 3.823, 3.542], [4.152, 2.333, 5.526], [8.689, 8.165, 9.085], [6.686, 2.17, 8.756], [7.853, 5.583, 2.409], [2.108, 5.621, 2.716], [7.926, 0.796, 9.501], [4.19, 1.489, 0.496], [6.859, 8.397, 6.825], [7.954, 5.515, 7.004], [1.486, 2.2, 6.644], [5.826, 8.856, 2.809], [5.036, 8.439, 0.968], [0.163, 4.151, 2.321], [5.144, 2.864, 1.529], [8.529, 6.641, 4.945], [7.588, 8.053, 1.386], [3.011, 5.521, 9.417], [5.051, 5.175, 4.41], [8.262, 2.603, 1.983], [3.537, 8.056, 6.41], [3.134, 9.492, 0.302], [0.031, 6.794, 1.891], [4.615, 0.622, 6.613]]}}, "structure_relaxed_by_dft": {"cubic_cell_side_angstrom": 9.544, "positions_angstrom": {"C": [[6.024, 4.029, 0.066], [4.696, 6.183, 4.369], [1.687, 7.355, 7.35], [5.51, 7.743, 0.27], [0.441, 8.051, 6.748], [2.498, 2.586, 0.162], [8.979, 0.201, 1.756], [3.008, 8.136, 7.324], [2.898, 5.543, 5.973], [9.437, 8.959, 8.975], [5.403, 6.36, 0.565], [3.942, 2.4, 9.54], [1.476, 8.408, 1.39], [1.413, 7.235, 8.797], [7.984, 0.193, 5.648], [7.738, 8.938, 1.984], [8.881, 8.957, 4.828], [0.585, 6.013, 1.348], [4.35, 0.674, 7.663], [0.422, 6.335, 9.376], [4.721, 4.29, 7.093], [2.975, 0.02, 7.764], [0.506, 4.015, 0.182], [8.368, 0.416, 6.945], [5.184, 5.594, 7.628], [5.829, 8.264, 8.611], [0.321, 1.625, 0.023], [1.923, 5.92, 6.917], [5.56, 0.161, 8.449], [0.712, 9.115, 2.198], [2.443, 1.693, 3.61], [2.573, 7.442, 1.705], [4.036, 4.585, 1.471], [6.413, 3.159, 8.434], [1.948, 3.819, 0.414], [5.496, 7.102, 5.356], [5.182, 3.132, 7.614], [2.746, 4.997, 0.791], [2.019, 5.992, 1.712], [4.163, 2.144, 7.995], [9.459, 4.686, 1.446], [0.38, 8.26, 5.287], [6.893, 4.036, 1.348], [5.882, 5.432, 9.029], [7.182, 5.54, 6.212], [3.387, 7.682, 2.943], [4.651, 6.749, 2.927], [0.503, 4.381, 4.424], [0.717, 2.345, 5.866], [8.958, 0.525, 0.261], [1.038, 4.846, 7.401], [7.962, 3.401, 4.513], [1.173, 3.326, 4.867], [1.304, 8.541, 9.465], [6.752, 0.985, 3.658], [7.999, 5.039, 1.483], [6.61, 7.611, 7.507], [7.883, 5.79, 4.884], [3.647, 4.267, 6.132], [2.67, 7.498, 4.322], [3.806, 1.328, 3.101], [6.765, 9.362, 2.782], [9.314, 2.83, 9.479], [2.329, 0.116, 9.158], [1.713, 1.447, 9.493], [0.011, 9.306, 7.508], [6.531, 3.315, 4.172], [4.799, 5.87, 1.685], [0.239, 5.045, 8.655], [4.765, 3.461, 0.722], [2.491, 3.048, 4.292], [1.143, 7.324, 4.433], [3.538, 3.196, 5.321], [6.873, 0.826, 5.076], [3.34, 6.317, 4.928], [7.172, 2.624, 1.829], [8.642, 4.542, 4.626], [6.625, 2.244, 3.16], [6.055, 6.463, 6.665]], "H": [[3.254, 7.509, 0.853], [8.725, 4.927, 8.413], [1.62, 3.923, 7.467], [0.46, 1.4, 5.395], [6.368, 1.528, 5.734], [6.763, 4.539, 6.144], [6.181, 4.439, 2.058], [7.25, 3.574, 7.871], [5.555, 0.594, 9.452], [7.142, 5.931, 4.092], [4.249, 6.122, 7.813], [0.946, 9.204, 3.238], [6.407, 0.583, 7.92], [1.709, 1.753, 2.801], [6.216, 4.253, 3.727], [4.382, 2.23, 2.922], [8.983, 6.803, 9.346], [2.913, 8.427, 4.863], [2.392, 0.584, 7.032], [6.891, 1.865, 1.099], [8.259, 2.932, 9.371], [3.744, 8.701, 2.907], [8.658, 8.902, 3.791], [0.672, 7.239, 3.464], [7.547, 7.263, 7.95], [5.538, 7.363, 2.845], [9.194, 7.298, 6.926], [6.918, 5.734, 8.85], [4.374, 0.765, 3.844], [0.315, 4.656, 6.602], [3.78, 0.759, 2.174], [7.818, 5.854, 0.785], [2.084, 0.934, 4.312], [8.521, 2.495, 4.354], [9.393, 2.67, 6.432], [1.013, 5.051, 3.759], [6.371, 7.528, 4.85], [4.905, 7.989, 5.582], [8.878, 1.115, 2.34], [0.8, 0.514, 7.442], [3.669, 7.617, 8.014], [7.933, 1.232, 7.502], [5.847, 3.104, 4.987], [3.239, 2.442, 7.511], [3.756, 4.19, 2.448], [0.999, 6.369, 4.934], [2.659, 3.791, 3.507], [4.239, 2.379, 5.452], [8.715, 8.165, 9.074], [6.682, 2.161, 8.755], [7.885, 5.529, 2.451], [2.148, 5.612, 2.73], [7.938, 0.784, 9.522], [4.2, 1.466, 0.489], [6.904, 8.395, 6.828], [7.95, 5.484, 6.983], [1.539, 2.143, 6.556], [5.848, 8.8, 2.868], [5.099, 8.443, 0.992], [0.194, 4.075, 2.3], [5.149, 2.856, 1.529], [8.485, 6.687, 4.894], [7.613, 8.028, 1.403], [2.946, 5.591, 9.403], [5.068, 5.171, 4.443], [8.259, 2.551, 1.908], [3.484, 8.107, 6.365], [3.162, 9.477, 0.307], [0.034, 6.747, 1.932], [4.61, 0.606, 6.594]]}}, "run_times": ["melt and quenches on learned NEPs in LAMMPS, and an anneal on PET-MAD-S 1.6, 6 runs (149 atoms): 6,133 to 12,283 s each on 4 vCPUs (AMD EPYC, Intel Xeon).", "r²SCAN+rVV10 relaxation in VASP, 5 runs (149 atoms): 348 to 830 s each on 16 vCPUs (AMD EPYC, Intel Xeon).", "a step, with no result, 4 runs: 49 to 3,707 s each on 16 vCPUs (AMD EPYC, Intel Xeon).", "r²SCAN+rVV10 elastic constants in VASP, 5 runs (149 atoms): 849 to 3,206 s each on 16 vCPUs (AMD EPYC, Intel Xeon).", "HSE06 levels in VASP, 4 runs (149 atoms): 96 to 643 s each on 16 vCPUs (AMD EPYC).", "r²SCAN optical spectrum in VASP, 4 runs (149 atoms): 240 to 1,058 s each on 16 vCPUs (AMD EPYC, Intel Xeon)."]}